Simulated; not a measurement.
{"formula": "Cs2FeMoS4", "space_group": "Fddd", "property": "relaxed structure and formation energy", "method": {"name": "r²SCAN+rVV10", "program": "dft"}, "notes": ["A learned potential took the relaxation's first steps, and DFT finished it. No distortion of lower symmetry was looked for, except any that an order of spins or orbitals brings, so the crystal may be unstable against one.", "The hull is built from a list of measured and predicted phases of these elements, in the same method. Most of those were relaxed by a learned potential and then loosely by DFT, which in a few left the potential's cell as it was.", "In our tests the cohesive energies of 22 transition metals missed by 0.4 eV per atom on average, and a compound carries its elements' errors in proportion.", "Our list of phases has no other structure of this formula, so none was compared.", "r²SCAN's large moments can open a gap in a chalcogenide or pnictide of Fe, Co or Ni that is really a metal, as FeSe is, though a real gap may also be over twice as wide.", "r²SCAN+rVV10 can choose the wrong magnetic order, or give one to a crystal that really has none."], "caution": "Some of these results are doubtful; see the notes after them.", "structure": {"origin_choice": 2, "cell": {"a": 5.586, "b": 13.811, "c": 24.428}, "sites": [["Cs", "16g", 0.125, 0.125, 0.4485], ["Fe", "8a", 0.125, 0.125, 0.125], ["Mo", "8b", 0.125, 0.125, 0.625], ["S", "32h", 0.1274, 0.2829, 0.9265]], "relaxed_in": "r²SCAN+rVV10", "before_relaxation": {"source": "a guess, made by putting other elements into another crystal's structure, and relaxing or resizing it with learned potentials", "space_group": "Fddd", "origin_choice": 2, "cell": {"a": 5.525, "b": 14.246, "c": 25.248}, "sites": [["Cs", "16g", 0.125, 0.125, 0.4476], ["Fe", "8a", 0.125, 0.125, 0.125], ["Mo", "8b", 0.125, 0.125, 0.625], ["S", "32h", 0.1235, 0.2844, 0.9245]]}}, "values": {"formation_energy_eV_per_atom": -1.108, "energy_above_hull_meV_per_atom": 15, "cohesive_energy_eV_per_atom": 4.21, "band_gap_eV": 0.2, "gap_is_direct": true, "least_direct_gap_eV": 0.2, "density_g_per_cm3": 3.85, "volume_Å3_per_atom": 29.44, "magnetic_order": "ferrimagnetic", "kind_of_order_is_decided_in_this_method": false, "net_moment_μB_per_formula_unit": 2.0, "dimensions_of_bonding": 3, "is_polar": false, "nearest_neighbours_Å": {"Fe–S": 2.26, "Mo–S": 2.28, "Cs–S": 3.57}, "neighbours": {"Cs": "8 S at 3.57 to 3.75 Å", "Fe": "4 S at 2.26 Å and 2 Mo at 2.79 Å [FeS₄ tetrahedron, angles 105 to 112°]", "Mo": "4 S at 2.28 Å and 2 Fe at 2.79 Å [MoS₄ tetrahedron, angles 104 to 113°]", "S": "1 Fe at 2.26 Å, 1 Mo at 2.28 Å (Fe–S–Mo 76°) and 4 Cs at 3.57 to 3.75 Å"}, "lowest_mixture_of_other_formulas": [{"formula": "Cs3Fe2S4", "space_group": "Pnma", "share_of_atoms": 0.562, "formation_energy_eV_per_atom": -1.155, "structure_is_from": "the Materials Project"}, {"formula": "CsMo2S4", "space_group": "Pm", "share_of_atoms": 0.438, "formation_energy_eV_per_atom": -1.084, "structure_is_by_analogy": true}], "energy_above_that_mixture_meV_per_atom": 15}, "notes_on_the_results": {"notes": ["Through its 4 S, Fe shares edges with 2 Mo. Through its 4 S, Mo shares edges with 2 Fe. That count leaves out Cs.", "The formation energy is relative to bcc Cs, ferromagnetic bcc Fe, bcc Mo and orthorhombic S₈.", "The relaxed crystal is itself among the listed phases, one built by analogy with a form of Cs₂FeCrS₄.", "The magnetic order is undecided, since the lowest states are too close to rank with confidence.", "The band gap is direct, at a point near k = (0.5, 0.02, 0.07). Both edges of the gap belong to the minority spin. Here k is in the reciprocal axes of the conventional cell."], "on_the_method": {"known_error": "On compounds with a large volume per atom in our tests, it missed measured formation enthalpies by 0.06 eV per atom and volumes by 1.7% on average. Its competing phases and elements may have used any of our builds. Put on one zero, their energies agreed within 0.13 meV per atom in nine of ten, but about one magnetic run in fifty ended in another state."}}, "run_times": {"relaxation_and_ground_state": ["The learned potential PET-OMat, first guess at the structure, which DFT may not use (16 atoms): 12 s on 4 vCPUs (AMD EPYC).", "r²SCAN+rVV10 single point, 2 runs (16 atoms, spin-polarised): 73 s (30 k-points, light settings) and 7.7 min (20 k-points) on 4 vCPUs (Intel Xeon).", "r²SCAN+rVV10 single point, 2 runs (32 atoms, 20 k-points, spin-polarised, light settings): 54 to 64 s each on 16 vCPUs (Intel Xeon).", "r²SCAN+rVV10 relaxation (16 atoms, 40 k-points, spin-polarised, 5 steps): 21 s on 16 vCPUs (Intel Xeon).", "r²SCAN+rVV10 single point, 10 runs (spin-polarised): from 11 s (16 atoms, 80 k-points) to 53 s (32 atoms, 20 k-points, light settings) on 16 vCPUs (Intel Xeon), summing to 5.1 min.", "r²SCAN+rVV10 single point, 3 runs (16 atoms, 30 k-points, light settings): from 15 s to 38 s (spin-polarised) on 4 vCPUs (Intel Xeon), summing to 78 s.", "r²SCAN+rVV10 single point with band energies, 3 runs (16 atoms, 80 k-points, spin-polarised): from 28 s (bands at 24 k-points) to 65 s (bands at 51 k-points) on 16 vCPUs (Intel Xeon), summing to 2.6 min.", "Together these used 3.4 vCPU-hours."]}}